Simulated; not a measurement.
{"formula": "Na3SiH7", "space_group": "C2/m", "property": "refractive index and optical absorption", "method": {"name": "r²SCAN by independent particles, moved to HSE06's gap, without excitons, local fields, phonons or spin–orbit coupling", "program": "dft", "known_error": "In our tests on 54 crystals with direct gaps over 1.2 eV, it missed the refractive index measured below the gap by 3% on average, while Abbe numbers were about a quarter too high, and absorption near the edge was often only half the measured."}, "notes": ["The onsets share the error of HSE06's gap. In our tests on 150 semiconductors to which it gave 1 to 4 eV, HSE06 missed the measured gap by 0.3 eV on average, and was up to about 1 eV too narrow in ionic ones.", "Coordinates of k are in the reciprocal axes of the conventional cell.", "The remaining notes are on the crystal's structure and ground state.", "The gap in r²SCAN is typically 20 to 30% too narrow, by our tests."], "values": {"refractive_index_at_long_wavelengths": 1.75, "electronic_permittivity": 3.05, "refractive_index_at_589_nm": 1.79, "refractive_index_at_589_nm_by_polarisation": {"at 42° from c": 1.78, "along b": 1.79, "at 39° from a": 1.81}, "birefringence_at_long_wavelengths": 0.03, "birefringence_at_589_nm": 0.033, "abbe_number": 22, "onset_of_direct_absorption_at_1_per_μm_eV": 4.35, "onset_above_band_gap_eV": 0.86, "onset_of_direct_absorption_at_10_per_μm_eV": 4.85, "direct_absorption_at_589_nm_per_μm": 0, "efficiency_of_an_ideal_solar_cell_0.5_μm_thick_by_direct_absorption_percent": 0.0}, "structure": {"cell": {"a": 6.949, "b": 6.612, "c": 5.218, "beta": 93.39}, "sites": [["Na", "2a", 0, 0, 0], ["Na", "4f", 0.25, 0.25, 0.5], ["Si", "2b", 0, 0.5, 0], ["H", "2c", 0, 0, 0.5], ["H", "4i", 0.3748, 0, 0.2512], ["H", "8j", 0.1352, 0.3291, 0.1237]], "relaxed_in": "r²SCAN", "starting_structure": "a calculated one from the Alexandria database"}, "ground_state": {"method": "r²SCAN", "program": "dft", "energy_above_hull_meV_per_atom": 17, "magnetic_order": "none"}, "notes_on_the_results": {"notes": ["Every transition is moved up by 0.53 eV, which makes the least direct gap 4.03 eV, as in HSE06. The band gap in HSE06 is 3.49 eV, and without phonons nothing is absorbed between the two.", "The transition across r²SCAN's least direct gap, at the zone-boundary point k = (0, 0, 0.5), is forbidden or nearly so: its Kane energy 2|p|²/m is under 0.01 eV. The first transition at that point whose mean Kane energy is 1 eV or more lies 0.80 eV higher.", "Direct absorption that is under 1 per μm, but can still matter in a thick piece, begins at the least direct gap of 4.03 eV.", "Some polarisation reaches 1 per μm at 4.18 eV, and at 4.58 eV all of them do, a spread of 0.40 eV. The first polarisation lies nearly perpendicular to the ab plane and the last at 24° from a, 74° apart.", "Up to 11 eV, the mean ε₂, smoothed by 0.1 eV, has a peak of 4.5 at 8.1 eV."]}, "run_times": {"this_property": ["HSE06 single point with band energies (11 atoms, 100 k-points, bands at 5 k-points): 10 s on 16 vCPUs (Intel Xeon).", "r²SCAN single point with independent-particle optics (11 atoms, 144 k-points, 36-point k-mesh for the optics, 48 bands, k·p interpolation between the k-points): 32 s on 4 vCPUs (Intel Xeon).", "r²SCAN single point with independent-particle optics (11 atoms, 144 k-points, 1 k-point for the optics, 18 empty bands): 8 s on 4 vCPUs (Intel Xeon).", "Together these used 5.3 vCPU-minutes."]}}